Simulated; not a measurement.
{"property": "capture of carriers at a defect's level", "host": "β-Ga₂O₃", "formula": "Ga2O3", "space_group": "C2/m", "defect": "Be on a site of Ga next to an interstitial H", "symbol": "Be_Ga–H_i", "level": "(+1/0)", "lies_on": "site 1 of Ga's 2 kinds (4 O at a mean 1.84 Å in the crystal)", "series": ["Capture at the levels of Be_Ga–H_i in β-Ga₂O₃", "Capture at the (+1/0) level of Be_Ga in β-Ga₂O₃, alone and with a neighbouring defect", "Capture at the (+1/0) level of H_i in β-Ga₂O₃, alone and with a neighbouring defect"], "method": "Every value is calculated by DFT, and not measured, in our plane-wave PAW DFT code. Each is under its method's name: the screened hybrid HSE06; DD-r²SCAN, which is r²SCAN with a share of 1/ε∞ = 0.265 of unscreened exact exchange; the middle-range hybrid HISS; or plain r²SCAN, whose gap is too narrow. The cell has 170 sites, on r²SCAN's lattice, with one mean-value k-point and smooth cutoffs centred on 510 eV (HSE06 and HISS) and 540 eV (DD-r²SCAN and r²SCAN). Each charge's start came from a search of many sites, shapes and spins in r²SCAN and HSE06, on an earlier build. HSE06 relaxed those starts. To find two states that a downhill path joins, one charge's structure is then given the other charge and relaxed. Each method relaxed both states at those spins, and followed each along the line through the minima, with closed shells kept unpolarised. Lower electronic states were searched for at both minima's structures, and not at the other points. The points take a looser SCF tolerance than the default, which moved a test's energy by under 0.2 meV. Where the carrier leaves its orbital on the defect, the difference of the two curves is extended as a straight line. Levels have Kumagai and Oba's correction (Phys. Rev. B 89, 195205), and count from that method's own band edges. The ions beyond the cell are added, as a second vibration that a point charge displaces, to the relaxation energies, Huang–Rhys factors, light, barriers and cross-sections. Cross-sections follow Alkauskas, Yan and Van de Walle (Phys. Rev. B 90, 075202), on each method's anharmonic curves. All take HSE06's electron–phonon coupling with the bands within 26 meV of the edge, uncorrected for the cell's charge, and a point charge's Sommerfeld factor at HSE06's harmonic mean mass. That analysis is by our own code. There is no spin–orbit coupling, dispersion term, vibrational entropy or narrowing of the gap by vibrations.", "lab_check": {"result": "This kind missed most of the marks that were set before it was compared with measurements. Only its levels passed. The figures are HSE06's, mostly for Si, Ge and GaN, and no gate oxide or silicon nitride was checked.", "levels": "Passed in HSE06 and DD-r²SCAN, and missed in the other two. 55 of 57 were found, and missed by 0.13 eV on average (10% of the gap), and by up to 0.67. DD-r²SCAN's missed by 0.13, HISS's by 0.18 and r²SCAN's by 0.28. Differences within a host missed by 0.14 eV, which is 90% of their mean size, though those over 0.2 eV had the right sign in 93% of pairs. The only three in oxides (Ga₂O₃ and ZnO) were all about 0.4 eV too shallow (34 to 71% of their depth). HSE06's gaps of GaN and AlN are 8% too narrow, and the other hybrids' 5 to 16% too wide. Oxides' gaps may be further off.", "relaxation_energies": "Missed. 20 were too large by 0.17 eV on average (53% of the measured mean), as an offset and not a factor, and the other hybrids' were larger still. In GaN about 0.07 eV of that comes from how the measured ones are defined. Changes within a host were good to 28%, and those over 0.1 eV had the right sign in 96% of pairs. Ten phonon energies were 37% too low, largely as they leave out the ions beyond the cell.", "light": "Missed. All 16 energies were too low, by 0.45 eV on average (17%; DD-r²SCAN's missed by 12% and HISS's by 11%) and by up to 1.3 in ZnO, though changes over 0.2 eV within a host all had the right sign. Ten widths in GaN were within 11% on average, but their order was unreliable.", "cross_sections": "Missed badly. 30 of 44 got a value. The 16 that release under three times their relaxation energy were off by a median factor of 10, and by up to 10⁵. The other 14 were off by a median factor of about 6,000, and by up to 10¹⁰ or more, nearly all too low, as were all 7 at attractive centres.", "barriers": "Missed. The cross-sections' own had a value for only 11, which missed by 0.02 eV on average, or as much as their size. Of the 16 classical barriers on the curves, 8 were under 0.1 eV, and the rest were 0.12 to 2.3 eV. So a high barrier or a small cross-section here doesn't show that the real capture is slow."}, "known_error": "A random sample, of 69 levels of 25 defects, was repeated in HSE06 in a cell about twice as large, at one k-point. In gaps over 2 eV the levels moved by 0.3% of the gap on average, the relaxation energies by 1.5% of their mean and the barriers by 5% of theirs. In narrower gaps those were 1.3%, 7% and 27%, the last mostly in a few cases. Cross-sections typically moved under twofold, but at worst by over 10⁵ (in Ge). By the later, fuller set of those repeats, about one in nine distances between the minima, and one in seven Huang–Rhys factors, moved by 10% or more. Searching 26 crossings in all coordinates changed their barriers by about 20% of their mean, and lowered 5 by over 0.1 eV. In a small cell, VASP's HSE06 repeated 172 sums of the two relaxation energies to 0.3% of their mean in the wider gaps, and to 0.5% in the narrower. In one more it ended in another electronic state, and was 55% higher. A barrier that rests on an extended curve is rough. Searching 61 defects again, with three times the random moves, found a lower state at 7 of their 183 stable charges (4%).", "definitions": "Q is the mass-weighted distance along the straight line from the higher charge's minimum (x = 0) to the lower's (x = 1). A charge's relaxation energy is its energy at the other's structure above its own minimum. Its phonon energy is from the cell's curvature along Q about that minimum, and its Huang–Rhys factor counts the phonons in its relaxation. A barrier on the curves is the least classical energy at which the two states meet, with the carrier at its band's edge. Tunnelling or a crossing off the line can make a real activation energy far lower, and a repulsive centre's field adds to it. Marcus's is (released − λ)²/4λ, for the mean relaxation energy λ, where the two are within twofold. A capture is inverted if it releases more than the final charge's relaxation energy. Light's energies are vertical ones, between the level and that band's edge. They're given where they lie in the gap and both charges keep the carrier on the defect, and don't show that it glows. A width is at half height, for a Gaussian. It takes one vibration along the line for all those in the cell, and so is narrower than they would give wherever soft and stiff ones both take part. A cross-section is for direct capture by many phonons alone, into one final structure, and is the coefficient over √(3kT/m), with the density-of-states mass. It leaves out capture through excited or hydrogen-like states, other vibrations, Auger capture and light, so a real one can be far larger. The carrier is taken to be in its band, though many oxides trap holes by themselves. A host's atom between the sites, with an empty site beside it, has sometimes just swung aside by about 1 Å, with its bonds whole. A small v is a vacancy.", "notes_with_values_in_HSE06_unless_they_name_another_method": ["In this host HSE06 traps a hole with no defect, about 0.24 eV from its band's edge. So a defect binds one only by as much as its level is deeper than that.", "Some of these results are doubtful; see the notes after them."], "band_gap_eV": {"HSE06": 4.21, "DD-r²SCAN": 5.54, "HISS": 5.39, "r²SCAN": 3.02}, "level_above_valence_band_eV": {"HSE06": 0.57, "DD-r²SCAN": 1.32, "HISS": 1.13, "r²SCAN": -0.1}, "distance_between_the_minima_u½Å": {"HSE06": 2.54, "DD-r²SCAN": 2.8, "HISS": 2.9, "r²SCAN": 1.96}, "longest_move_of_an_atom_Å": {"HSE06": 0.26, "DD-r²SCAN": 0.24, "HISS": 0.25, "r²SCAN": 0.2}, "part_of_each_relaxation_energy_from_ions_beyond_the_cell_eV": 0.3, "states": [{"charge": 1, "net_spin_μB": 1, "structure_in_HSE06": "One H lies between the sites, with 1 O at 0.97 Å. One Be lies on a 4-fold site of Ga, with 4 O at 1.58 to 1.79 Å. Those two atoms are 2.12 Å apart.", "relaxation_is_a_rough_one_from_an_extended_curve_in": "HSE06, DD-r²SCAN and r²SCAN", "relaxation_energy_eV": {"HSE06": 1.08, "DD-r²SCAN": 1.41, "HISS": 1.46, "r²SCAN": 0.78}, "phonon_energy_meV": {"HSE06": 35, "DD-r²SCAN": 36, "HISS": 36, "r²SCAN": 25}, "Huang_Rhys_factor": {"HSE06": 26.0, "DD-r²SCAN": 35.0, "HISS": 36.0, "r²SCAN": 23.0}}, {"charge": 0, "net_spin_μB": 0, "structure_in_HSE06": "One H lies between the sites, with 1 O at 0.96 Å. One Be lies 0.30 Å from a 4-fold site of Ga, with 4 O at 1.60 to 1.96 Å. Those two atoms are 2.24 Å apart.", "relaxation_energy_eV": {"HSE06": 1.48, "DD-r²SCAN": 1.61, "HISS": 1.68, "r²SCAN": 1.03}, "phonon_energy_meV": {"HSE06": 40, "DD-r²SCAN": 40, "HISS": 40, "r²SCAN": 40}, "Huang_Rhys_factor": {"HSE06": 34.0, "DD-r²SCAN": 37.0, "HISS": 39.0, "r²SCAN": 22.0}}], "electron_capture": {"reaction": "Be_Ga–H_i(+1) + e⁻ → Be_Ga–H_i(0)", "centre": "attractive", "energy_released_eV": {"HSE06": 3.64, "DD-r²SCAN": 4.22, "HISS": 4.26, "r²SCAN": 3.12}, "Marcus's_barrier_eV": {"HSE06": 1.08, "DD-r²SCAN": 1.22, "HISS": 1.15, "r²SCAN": 1.36}, "emitted_light_eV": {"HSE06": 2.15, "DD-r²SCAN": 2.61, "HISS": 2.58, "r²SCAN": 2.09}, "its_width_at_0_K_eV": {"HSE06": 0.65, "DD-r²SCAN": 0.63, "HISS": 0.63, "r²SCAN": 0.63}, "doubts_on_the_cross_section": "The coupling along the line is very weak, as it is where symmetry forbids it, so other vibrations, or a band just past the edge, may carry the capture. An attractive centre often captures much faster through its hydrogen-like states.", "direct_multiphonon_cross_section_at_300_K_cm²": {"HSE06": 1.5e-23, "DD-r²SCAN": "under 1e-24", "HISS": "under 1e-24", "r²SCAN": 3.4e-23}, "in_HSE06": {"coupling_eV_per_u½Å": 0.0039, "coupling_taken_at": "Be_Ga–H_i(+1)", "Sommerfeld_factor_at_300_K": 7.7, "coefficient_at_300_K_cm³_per_s": 3.4e-16, "cross_section_cm²": {"150 K": "under 1e-24", "450 K": 2.7e-22}, "its_activation_energy_near_300_K_eV": 0.17}}, "hole_capture": {"reaction": "Be_Ga–H_i(0) + h⁺ → Be_Ga–H_i(+1)", "centre": "neutral", "energy_released_eV": {"HSE06": 0.57, "DD-r²SCAN": 1.32, "HISS": 1.13, "r²SCAN": -0.1}, "barrier_rests_on_an_extended_curve_in": "HSE06, DD-r²SCAN and r²SCAN", "barrier_on_the_curves_eV": {"HSE06": 0.08, "DD-r²SCAN": 0.0, "HISS": 0.03}, "Marcus's_barrier_eV": {"HSE06": 0.1, "DD-r²SCAN": 0.01, "HISS": 0.03, "r²SCAN": 0.28}, "absorbed_light_that_frees_the_carrier_eV": {"HSE06": 2.05, "DD-r²SCAN": 2.93, "HISS": 2.81, "r²SCAN": 0.93}, "direct_multiphonon_cross_section_at_300_K_cm²": {"HSE06": 4e-16, "DD-r²SCAN": 6.3e-15, "HISS": 2.9e-15, "r²SCAN": 1.8e-19}, "its_range_among_the_hybrids_in_decades": 1.2, "in_HSE06": {"coupling_eV_per_u½Å": 0.015, "coupling_taken_at": "Be_Ga–H_i(+1)", "Sommerfeld_factor_at_300_K": 1.0, "coefficient_at_300_K_cm³_per_s": 2.4e-09, "cross_section_cm²": {"150 K": 2.9e-16, "450 K": 5.2e-16}, "its_activation_energy_near_300_K_eV": 0.02}}, "agreement_between_methods": {"the_level_lies": {"in the gap's lower half": "HSE06, DD-r²SCAN and HISS", "outside the gap": "r²SCAN"}, "the_lower_barrier_on_the_curves_is": {"the hole's": "HSE06, DD-r²SCAN, HISS and r²SCAN"}, "the_electron's_capture_is": {"inverted": "HSE06, DD-r²SCAN, HISS and r²SCAN"}, "the_hole's_capture_is": {"not inverted": "HSE06, DD-r²SCAN, HISS and r²SCAN"}, "range_of_λ_among_the_hybrids_as_percent_of_its_mean": 20}, "atoms_in_HSE06": {"orbital_that_takes_the_carrier": "By Löwdin's projections at x = 0.5 and one k-point, which can make like atoms differ, it has 60% on O4 (mostly p) and 20% on O7 (mostly p), and 4% on the half of the atoms that is furthest from the defect.", "bonds_and_near_distances_that_change_most_Å_from_+1_to_0": ["O4–O7 2.41 → 2.80", "Ga4–O4 2.114 → 1.927", "O1–Be1 1.793 → 1.962", "O4–Be1 1.728 → 1.596", "Ga2–O1 2.183 → 2.077", "O4–Ga3 1.930 → 1.829", "Ga4–O8 1.955 → 2.045"], "columns": "atom | place at x = 0, in Å from the defect's middle | move to x = 1, in Å | moments at x = 0 and 1, in μB | Bader charges likewise", "nearest_atoms": ["H1 | 0.70 0.12 0.78 | -0.01 -0.15 0.04 | 0.00 0.00 | 0.59 0.58", "Be1 | -0.70 -0.12 -0.78 | -0.11 0.09 -0.04 | 0.01 0.00 | 1.76 1.76", "O1 | -0.24 0.02 0.94 | 0.00 -0.04 0.10 | 0.01 0.00 | -1.35 -1.33", "O2 | -1.61 -1.41 -0.89 | -0.02 0.01 0.01 | 0.00 0.00 | -1.46 -1.45", "O3 | 0.59 -0.04 -1.80 | -0.03 0.02 -0.01 | 0.00 0.00 | -1.46 -1.46", "O4 | -1.57 1.35 -0.99 | -0.06 -0.01 0.12 | 0.70 0.00 | -0.94 -1.45", "O5 | 2.19 1.46 0.02 | 0.00 0.01 0.00 | 0.00 0.00 | -1.35 -1.35", "O6 | 2.20 -1.53 0.01 | -0.01 0.01 0.01 | 0.00 0.00 | -1.34 -1.35", "Ga1 | -0.59 1.54 2.41 | 0.00 -0.01 -0.02 | 0.00 0.00 | 2.05 2.05", "Ga2 | -0.58 -1.59 2.38 | 0.00 0.01 0.00 | 0.00 0.00 | 2.05 2.05", "Ga3 | -0.64 2.98 -0.56 | -0.07 -0.10 -0.01 | 0.01 0.00 | 1.98 1.98", "Ga4 | -3.67 1.48 -1.21 | 0.14 -0.01 0.04 | 0.00 0.00 | 2.04 2.04", "O8 | -5.52 1.50 -1.86 | 0.06 0.00 0.00 | 0.00 0.00 | -1.35 -1.34"]}, "curves_in_HSE06": {"columns": "x | Q in u½Å | the cell's energy in eV above its own minimum, of Be_Ga–H_i(+1) | of Be_Ga–H_i(0). Brackets mark a point that the curve leaves out, as one charge's electrons are changing their state there or before it, and a dash one that wasn't obtained.", "points": ["-1.50 | -3.82 | 2.627 | (7.208)", "-1.14 | -2.89 | 1.421 | 5.442", "-0.77 | -1.95 | 0.617 | 3.733", "-0.39 | -1.00 | 0.155 | 2.310", "0.00 | 0.00 | 0.000 | 1.188", "0.25 | 0.64 | 0.058 | 0.669", "0.50 | 1.27 | 0.220 | 0.299", "0.75 | 1.91 | 0.456 | 0.075", "1.00 | 2.54 | (0.645) | 0.000", "1.34 | 3.41 | (0.807) | 0.144", "1.69 | 4.31 | – | 0.609", "2.04 | 5.20 | – | 1.413", "2.40 | 6.10 | – | 2.617"]}, "host_crystal": {"primitive_cell_Å": ["0.0000 3.0398 0.0000", "-1.3888 0.0000 5.6410", "6.1283 -1.5199 0.0022"], "supercell_matrix": [[-2, -2, -1], [-4, 1, 0], [1, -1, -2]], "nearest_image_Å": 12.6, "means_over_directions_in_r²SCAN": {"optical_permittivity": 3.78, "static_permittivity": 11.0, "mean_longitudinal_optical_phonon_meV": 80}, "masses_of_one_band_and_valley_in_HSE06": {"electron": {"density_of_states": 0.27, "harmonic_mean": 0.27}, "hole": {"density_of_states": 3.7, "harmonic_mean": 3.6}}}, "notes_on_the_results": {"notes_with_values_in_HSE06_unless_they_name_another_method": ["In r²SCAN the level lies outside the gap, so one of the two charges would give up its carrier to a band."]}, "run_times": ["HSE06 relaxation and search for lower electronic states in our DFT code, 3 runs (171 atoms): 23 to 31 s each on one H100.", "HSE06 in our DFT code: both charges' relaxations, the points of both curves, and the searches for lower electronic states (171 atoms): 188 s on one H100.", "HSE06 relaxation of the perfect supercell, and band edges in the primitive cell, in our DFT code (170 atoms): 19 s on one H200.", "HSE06 electron–phonon couplings with the band edges in our DFT code (171 atoms): 116 s on one H100.", "DD-r²SCAN in our DFT code: both charges' relaxations, the points of both curves, and the searches for lower electronic states (171 atoms): 341 s on one H100.", "DD-r²SCAN relaxation of the perfect supercell, and band edges in the primitive cell, in our DFT code (170 atoms): 17 s on one H200.", "HISS in our DFT code: both charges' relaxations, the points of both curves, and the searches for lower electronic states (171 atoms): 327 s on one H100.", "HISS relaxation of the perfect supercell, and band edges in the primitive cell, in our DFT code (170 atoms): 51 s on one H200.", "r²SCAN in our DFT code: both charges' relaxations, the points of both curves, and the searches for lower electronic states (171 atoms): 1,049 s on 32 vCPUs (AMD EPYC 9755).", "r²SCAN relaxation of the perfect supercell, and band edges in the primitive cell, in our DFT code (170 atoms): 20 s on 32 vCPUs (AMD EPYC)."]}